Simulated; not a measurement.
{"formula": "Hg2CdSe2S", "space_group": "Cmc2_1", "property": "Bader charges", "method": {"name": "r²SCAN+rVV10, with Bader's analysis of the density", "program": "our DFT code", "known_error": "In our tests on over 100 crystals, our DFT code's and VASP's mean charges of an element differed by 0.01 e in the median, and by about 0.3 e at most, in perchlorates, where our DFT code's match a calculation with all the electrons."}, "notes": ["A Bader charge is not an oxidation state: in a salt it's usually smaller, and in an alloy it also counts how the atoms share the space.", "Our own script averages the atoms' charges, and gives any maximum of the density on a bond between two like atoms of a non-metal or metalloid to those atoms.", "The values leave out spin–orbit coupling."], "caution": "The crystal's structure or ground state is in some doubt; see the notes after the results.", "structure": {"cell": {"a": 12.827, "b": 7.4, "c": 6.985}, "sites": [["Hg", "8b", 0.1619, 0.1725, 0], ["Cd", "4a", 0, 0.343, 0.4816], ["Se", "8b", 0.1639, 0.1688, 0.6178], ["S", "4a", 0, 0.3399, 0.1189]], "relaxed_in": "r²SCAN+rVV10", "starting_structure": "a calculated one from the Alexandria database"}, "values": {"mean_charges_e": {"Hg": 0.48, "Cd": 0.87, "Se": -0.54, "S": -0.76}, "mean_basin_volumes_Å3": {"Hg": 26.6, "Cd": 21.6, "Se": 31.4, "S": 28.2}}, "ground_state": {"method": "r²SCAN+rVV10", "program": "our DFT code", "energy_above_hull_meV_per_atom": 39, "magnetic_order": "none"}, "notes_on_the_results": {"notes": ["The remaining notes are on the crystal's structure and ground state.", "In r²SCAN+rVV10, a gap as narrow as this crystal's is often half the real one, or less."]}, "run_times": {"this_property": ["Our DFT code, r²SCAN+rVV10 single point with Bader charges (12 atoms, 256 k-points): 21 s on 16 vCPUs (AMD EPYC)."]}}